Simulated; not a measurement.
{"formula": "FeGeS", "space_group": "P2_1/c", "property": "Seebeck coefficient against doping and temperature", "of": {"carriers": "holes"}, "method": {"name": "Boltzmann equation at a constant relaxation time, on r²SCAN's bands with spin–orbit coupling", "program": "The DFT code and BoltzTraP2 26.3.1", "known_error": "In our tests on 18 doped crystals with gaps under 1 eV in r²SCAN, it missed 76 measured coefficients by 24 μV/K in the median, and nine in ten by under 100."}, "notes": ["BoltzTraP2 interpolated the bands from 364 k-points that symmetry leaves distinct, and misses further points near the edges by about 1 meV.", "The undoped values hang on the gap, and the coefficient above all on the assumption that electrons and holes have the same relaxation time. At 300 K they hold only for a perfect crystal, since a real one's defects can outnumber so few carriers. At 300 K the coefficient can be tens of μV/K off, since the sums count no state over 18 kT from the Fermi level.", "Each mass is that of one parabolic band with as many holes and the same conductivity or Seebeck coefficient. Those are of the holes alone, and count the undoped crystal's own among them.", "The values without an axis are for grains of all orientations side by side. In so low a symmetry the axes are the conductivity's principal ones, which are found anew at each doping and temperature.", "While one sign of carrier conducts, the coefficient depends on how the relaxation time changes with energy, and not on its length. The second set of values has scattering in proportion to the density of states, which in doped crystals missed measurements by more, nearly always falling short, and sometimes had the wrong sign.", "Doping only moves the Fermi level in the static crystal's bands, which is crude at 10²¹ per cm³. Phonon drag and polarons are left out, and whether the crystal can be so doped or so heated isn't calculated."], "caution": "Some of these results are doubtful; see the notes after them.", "structure": {"cell": {"a": 5.644, "b": 5.826, "c": 5.816, "beta": 118.6}, "sites": [["Fe", "4e", 0.2299, 0.0118, 0.4905], ["Ge", "4e", 0.3398, 0.6491, 0.6786], ["S", "4e", 0.1583, 0.1249, 0.8181]], "relaxed_in": "r²SCAN", "starting_structure": "a calculated one from the Alexandria database"}, "values": {"net_doping_per_cm3": [1e+18, 1e+19, 1e+20, 1e+21], "seebeck_coefficient_microvolt_per_K": {"300 K": [754, 556, 359, 172], "600 K": [-162, 248, 422, 232], "900 K": [-149, -123, 141, 262]}, "seebeck_coefficient_with_scattering_by_density_of_states_microvolt_per_K": {"300 K": [696, 500, 304, 123], "600 K": [-412, -193, 353, 190], "900 K": [-287, -282, -155, 209]}, "seebeck_coefficient_by_axis_microvolt_per_K": {"best conducting": {"300 K": [744, 546, 348, 188], "600 K": [-179, 224, 442, 248], "900 K": [-243, -193, 313, 274]}, "second": {"300 K": [768, 570, 373, 159], "600 K": [-384, 463, 402, 212], "900 K": [-220, -233, 104, 238]}, "third": {"300 K": [747, 549, 352, 165], "600 K": [157, -43, 411, 235], "900 K": [77, 109, -63, 274]}}, "conductivity_over_relaxation_time_1e18_per_ohm_m_s": {"300 K": [0.0085, 0.085, 0.84, 8.0], "600 K": [0.1, 0.11, 0.65, 6.1], "900 K": [0.93, 0.9, 0.91, 4.8]}, "conductivity_over_relaxation_time_by_axis_1e18_per_ohm_m_s": {"best conducting": {"300 K": [0.011, 0.11, 1.1, 10], "600 K": [0.12, 0.12, 0.89, 8.7], "900 K": [1.0, 1.0, 1.1, 7.0]}, "second": {"300 K": [0.01, 0.1, 1.0, 9.8], "600 K": [0.11, 0.12, 0.72, 6.6], "900 K": [1.0, 0.95, 0.95, 4.7]}, "third": {"300 K": [0.0044, 0.044, 0.44, 4.1], "600 K": [0.083, 0.08, 0.33, 3.0], "900 K": [0.75, 0.76, 0.72, 2.5]}}, "undoped_seebeck_coefficient_microvolt_per_K": {"300 K": -320, "600 K": -208, "900 K": -152}, "undoped_seebeck_coefficient_with_scattering_by_density_of_states_microvolt_per_K": {"300 K": -782, "600 K": -422, "900 K": -288}, "undoped_seebeck_coefficient_by_axis_microvolt_per_K": {"best conducting": {"300 K": -311, "600 K": -226, "900 K": -247}, "second": {"300 K": -672, "600 K": -404, "900 K": -219}, "third": {"300 K": 182, "600 K": 102, "900 K": 73}}, "undoped_conductivity_over_relaxation_time_1e18_per_ohm_m_s": {"300 K": 0.00025, "600 K": 0.11, "900 K": 0.93}, "undoped_conductivity_over_relaxation_time_by_axis_1e18_per_ohm_m_s": {"best conducting": {"300 K": 0.00031, "600 K": 0.12, "900 K": 1.1}, "second": {"300 K": 0.00026, "600 K": 0.12, "900 K": 1.0}, "third": {"300 K": 0.00018, "600 K": 0.082, "900 K": 0.75}}, "undoped_carriers_of_each_sign_per_cm3": {"300 K": 9200000000000000.0, "600 K": 4.9e+18, "900 K": 5.5e+19}, "fermi_level_below_the_valence_band_top_eV": {"300 K": [-0.16, -0.1, -0.04, 0.03], "600 K": [-0.3, -0.26, -0.15, -0.02], "900 K": [-0.32, -0.32, -0.26, -0.09]}, "conductivity_mass_in_electron_masses": {"300 K": [3.3, 3.3, 3.3, 3.5], "600 K": [4.4, 4.4, 4.4, 4.6], "900 K": [5.7, 5.7, 5.7, 6.0]}, "seebeck_mass_in_electron_masses": {"300 K": [7.5, 7.5, 7.5, 7.5], "600 K": [6.5, 6.5, 6.5, 6.3], "900 K": [5.8, 5.8, 5.8, 5.7]}, "highest_power_factor_over_relaxation_time_1e10_W_per_m_K2_s": {"300 K": 24, "600 K": 33, "900 K": 33}, "doping_at_that_power_factor_per_cm3": {"300 K": 1e+21, "600 K": 1e+21, "900 K": 1e+21}, "seebeck_coefficient_at_that_power_factor_microvolt_per_K": {"300 K": 172, "600 K": 232, "900 K": 262}, "gap_of_these_bands_eV": 0.53}, "ground_state": {"method": "r²SCAN", "program": "dft", "energy_above_hull_meV_per_atom": 185, "magnetic_order": "none"}, "notes_on_the_results": {"notes": ["The undoped crystal's own electrons and holes change the coefficient by 10 μV/K or more up to 10¹⁹ per cm³ at 600 K and up to 10²⁰ at 900 K, and the second set's often at heavier doping and lower temperature too. Those values, of which some even have their sign reversed, hang on the gap, and on giving electrons and holes the same relaxation time. r²SCAN usually makes a gap too narrow.", "The bands have a gap of 0.53 eV, against a gap of 0.53 eV without spin–orbit coupling.", "Within 0.3 eV of their top, the valence bands have maxima at a point near k = (0.29, 0.38, −0.11) (4 valleys), at a point near k = (0.62, 0, −0.28) (2 valleys, 0.07 eV lower), at the zone-boundary point k = (0, 0.5, 0.5) (one valley, shared by 2 bands, 0.07 eV lower), at Γ (one valley, 0.20 eV lower) and further off at other points. Here k is in the reciprocal axes of the conventional cell. Valleys with a barrier of under 15 meV between them count as one.", "The highest power factor is sought among the dopings of 10¹⁷ to 10²¹ per cm³ that give the coefficient the carriers' own sign, and leave the Fermi level within 0.5 eV of the gap. At 300, 600 and 900 K it is still rising at one of those limits.", "The remaining notes are on the crystal's structure and ground state.", "At its size, the gap in r²SCAN is typically 20 to 40% too narrow, by our tests, and can be under half the real one."]}, "run_times": {"this_property": ["r²SCAN+SOC single point with band energies, 4 runs (12 atoms, 5×5×5 k-mesh): from 18 s (bands at 28 k-points) to 48 s (bands at 150 k-points) on 16 vCPUs (Intel Xeon), summing to 2.4 min.", "BoltzTraP2, band interpolation and Boltzmann transport (12 atoms, 14 bands, 364 irreducible k-points): 11 s on 4 vCPUs (AMD EPYC).", "BoltzTraP2, band interpolation and search for valleys (12 atoms, 14 bands, 364 irreducible k-points): 6 s on 4 vCPUs (AMD EPYC).", "Together these used 39 vCPU-minutes."]}}